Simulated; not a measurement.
{"formula": "BaCdCoF6", "space_group": "P-31c", "property": "magnetic ground state among collinear orders", "method": {"name": "r²SCAN+U (U = 2.3 eV on Co)", "program": "dft", "known_error": "On oxides and halides with a U in our tests, it told rightly whether a magnet has a net moment or is an antiferromagnet in 158 of 184, missed measured ordered moments by 0.3 μB on average, and gave an order to 10 of 11 that really have none. Its competing phases and elements may have used any of our builds. Put on one zero, their energies agreed within 0.13 meV per atom in nine of ten, but about one magnetic run in fifty ended in another state."}, "notes": ["The moments are spins alone, and a site's is that within a sphere whose radius is about 0.4 of its atom's shortest bond.", "This is the lowest state found from seven collinear starts.", "In our tests on five chlorides and bromides, the gap in r²SCAN with a U was up to 1.5 eV too narrow. We have tested no fluoride, whose gap may be several eV too narrow."], "caution": "Some of these results are doubtful; see the notes after them.", "structure": {"cell": {"a": 5.664, "c": 10.966}, "sites": [["Ba", "2b", 0, 0, 0], ["Cd", "2c", "1/3", "2/3", 0.25], ["Co", "2d", "2/3", "1/3", 0.25], ["F", "12i", 0.0237, 0.3762, 0.6457]], "relaxed_in": "r²SCAN+U (U = 2.3 eV on Co)", "starting_structure": "a calculated one from the Alexandria database"}, "values": {"magnetic_order": "ferromagnetic", "kind_of_order_is_decided_in_this_method": false, "net_moment_μB_per_formula_unit": 3.0, "magnetisation_T": 0.23, "site_moments_μB": {"Co": 2.65}}, "ground_state": {"method": "r²SCAN+U", "program": "dft", "energy_above_hull_meV_per_atom": 52}, "notes_on_the_results": {"notes": ["The lowest orders that were compared lie within 1 meV per magnetic atom of each other, so in this method the crystal would order only below about 10 K, if at all, unless other pairs of spins couple more strongly.", "The magnetic order is undecided, since the lowest states are too close to rank with confidence. One of them has opposed spins and no net moment, and the values are for another.", "The electrons with a U may settle in several states, and this is the lowest that a search found in this cell."]}}